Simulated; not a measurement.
{"formula": "C11H8Br2", "space_group": "P-1", "property": "effective masses", "method": {"name": "r²SCAN+rVV10 without spin–orbit coupling or phonons, as the bare bands' conductivity masses, averaged over each edge's carriers at 300 K", "program": "The DFT code and BoltzTraP2 26.3.1", "known_error": "We have no test on crystals of molecules, whose masses depend strongly on the functional, and whose real carriers often hop as small polarons."}, "notes": ["A carrier's mass is the harmonic mean over directions.", "The distance to the next band is the least at one k-point, among the states within 0.1 eV of the edge.", "Coordinates of k are in the reciprocal axes of the conventional cell.", "The remaining notes are on the crystal's structure and ground state.", "In a crystal of molecules, the gap in r²SCAN+rVV10 was typically 35 to 45% narrower than by G₀W₀ in our tests."], "structure": {"cell": {"a": 6.816, "b": 8.274, "c": 8.528, "alpha": 91.63, "beta": 101.11, "gamma": 94.83}, "sites": [["C", "2i", 0.017, 0.146, 0.2693], ["C", "2i", 0.03, 0.2894, 0.8605], ["C", "2i", 0.0388, 0.7819, 0.8788], ["C", "2i", 0.0908, 0.2146, 0.0075], ["C", "2i", 0.1444, 0.6336, 0.1736], ["C", "2i", 0.1928, 0.0735, 0.3056], ["C", "2i", 0.207, 0.5488, 0.3226], ["C", "2i", 0.2184, 0.7052, 0.9157], ["C", "2i", 0.2709, 0.1387, 0.0487], ["C", "2i", 0.2686, 0.6333, 0.0582], ["C", "2i", 0.3206, 0.07, 0.1943], ["H", "2i", 0.0821, 0.8497, 0.6455], ["H", "2i", 0.0839, 0.5031, 0.3778], ["H", "2i", 0.2333, 0.0177, 0.4193], ["H", "2i", 0.304, 0.454, 0.3082], ["H", "2i", 0.3137, 0.7021, 0.8277], ["H", "2i", 0.3699, 0.1349, 0.9638], ["H", "2i", 0.4056, 0.5728, 0.0862], ["H", "2i", 0.4585, 0.0109, 0.2235], ["Br", "2i", 0.1982, 0.2861, 0.7063], ["Br", "2i", 0.3798, 0.6992, 0.4916]], "relaxed_in": "r²SCAN+rVV10", "starting_structure": "a measured one from the Crystallography Open Database"}, "values": {"electron_mass_mₑ": 1.6, "electron_masses_by_direction_mₑ": {"at 7° from [101]": 0.64, "at 18° from [10−1]": 5.3, "at 12° from the normal to the ac plane": 9.0}, "electron_density_of_states_mass_mₑ": 2.9, "effective_density_of_conduction_states_at_300_K_per_cm3": 1.2e+20, "conduction_bottom_at": "zone-boundary point k = (0, 0.5, 0)", "distance_to_the_next_conduction_band_eV": 0.17, "hole_mass_mₑ": 2.2, "hole_masses_by_direction_mₑ": {"at 5° from [1−10]": 1.7, "at 2° from [11−1]": 2.4, "at 13° from [111]": 3.0}, "hole_density_of_states_mass_mₑ": 2.1, "effective_density_of_valence_states_at_300_K_per_cm3": 7.7e+19, "valence_top_at": "zone-boundary point k = (0, 0.5, −0.5)", "distance_to_the_next_valence_band_eV": 0.19}, "ground_state": {"method": "r²SCAN+rVV10", "program": "dft", "energy_above_hull_meV_per_atom": 139, "magnetic_order": "none"}, "run_times": {"this_property": ["r²SCAN+rVV10 single point with band energies, 5 runs (42 atoms, 24 k-points): from 13 s (bands at 61 k-points) to 33 s (bands at 320 k-points) on 16 vCPUs (AMD EPYC), summing to 1.9 min.", "BoltzTraP2, band interpolation and Boltzmann transport (42 atoms, 4 bands, 570 irreducible k-points): 4 s on 4 vCPUs (AMD EPYC).", "Together these used 31 vCPU-minutes."]}}